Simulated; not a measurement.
{"formula": "MgTi2Ir2CuAl2", "space_group": "P-4m2", "property": "Bader charges", "method": {"name": "r²SCAN, with Bader's analysis of the density", "program": "our DFT code", "known_error": "In our tests on over 100 crystals, our DFT code's and VASP's mean charges of an element differed by 0.01 e in the median, and by about 0.3 e at most, in perchlorates, where our DFT code's match a calculation with all the electrons."}, "notes": ["Sites are numbered by element in the order of the structure's list, and are given only where an element's atoms differ by 0.05 e or more.", "A Bader charge is not an oxidation state: in a salt it's usually smaller, and in an alloy it also counts how the atoms share the space.", "Our own script averages the atoms' charges, and gives any maximum of the density on a bond between two like atoms of a non-metal or metalloid to those atoms.", "Electrons between the atoms, as in an electride, count as an atom's unless the density has a maximum there.", "The values leave out spin–orbit coupling."], "structure": {"cell": {"a": 4.337, "c": 6.159}, "sites": [["Mg", "1a", 0, 0, 0], ["Ti", "2g", 0, 0.5, 0.257], ["Ir", "1b", 0.5, 0.5, 0], ["Ir", "1d", 0, 0, 0.5], ["Cu", "1c", 0.5, 0.5, 0.5], ["Al", "2g", 0, 0.5, 0.7398]], "relaxed_in": "r²SCAN", "starting_structure": "a calculated one from the Open Quantum Materials Database"}, "values": {"mean_charges_e": {"Mg": 1.56, "Ti": 1.38, "Ir": -3.56, "Cu": -0.49, "Al": 1.64}, "charges_of_unlike_sites_e": {"Ir1": -3.68, "Ir2": -3.44}, "mean_basin_volumes_Å3": {"Mg": 5.2, "Ti": 9.9, "Ir": 30.9, "Cu": 14.1, "Al": 7.4}}, "ground_state": {"method": "r²SCAN", "program": "our DFT code", "energy_above_hull_meV_per_atom": 43, "magnetic_order": "none"}, "run_times": {"this_property": ["Our DFT code, r²SCAN single point with Bader charges (8 atoms, 768 k-points): 40 s on 4 vCPUs (AMD EPYC)."]}}